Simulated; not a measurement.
{"formula": "SrCa3IrO6", "space_group": "C2", "property": "band gap", "method": {"name": "HSE06, without phonons or spin–orbit coupling", "program": "The DFT code (and the DFT code for the ground state's spin–orbit coupling)", "known_error": "In our one test on a magnet of a 4d or 5d metal HSE06's gap was about 2 eV wider than the measured one, and in 44 magnetic insulators of 3d metals it missed by 0.7 eV on average."}, "notes": ["Whether the gap is direct is judged in the zone of the magnetic cell, which is twice as large as the crystal's primitive cell and folds its bands.", "Spin–orbit coupling, which is left out, may change this gap.", "An atomic sphere holds only a third to three quarters of a 4d or 5d ion's spin.", "The remaining notes are on the crystal's structure and ground state.", "The magnetic orders were compared without spin–orbit coupling, which is strong on Ir, and can change which is lowest.", "r²SCAN can choose the wrong magnetic order, or give one to a crystal that really has none."], "caution": "Some of these results are doubtful; see the notes after them.", "values": {"band_gap_eV": 1.57, "gap_type": "indirect, but nearly direct", "least_direct_gap_eV": 1.58, "band_gap_with_spin_orbit_eV": null, "sizes_of_the_largest_moments_within_atomic_spheres_μB": {"Ir": 0.51}}, "structure": {"cell": {"a": 9.153, "b": 9.657, "c": 6.613, "beta": 90.58}, "sites": [["Sr", "4c", 0.1855, 0, 0.1335], ["Ca", "2a", 0, 0.3285, 0], ["Ca", "2a", 0, 0.6819, 0], ["Ca", "2b", 0, 0.1802, 0.5], ["Ca", "2b", 0, 0.5343, 0.5], ["Ca", "4c", 0.1826, 0.8577, 0.6359], ["Ir", "4c", 0.2469, 0.6812, 0.2536], ["O", "4c", 0.0639, 0.79, 0.3059], ["O", "4c", 0.0719, 0.0693, 0.7936], ["O", "4c", 0.1236, 0.5092, 0.1778], ["O", "4c", 0.1289, 0.3501, 0.6674], ["O", "4c", 0.2429, 0.751, 0.9609], ["O", "4c", 0.2484, 0.1201, 0.4559]], "relaxed_in": "r²SCAN", "starting_structure": "a calculated one from the Materials Project"}, "ground_state": {"method": "r²SCAN", "program": "The DFT code, and the DFT code for spin–orbit coupling, in r²SCAN's locally collinear form", "energy_above_hull_meV_per_atom": 31, "band_gap_eV": 0.29, "band_gap_with_spin_orbit_eV": 0.36, "magnetic_order": "antiferromagnetic", "kind_of_order_is_decided_in_this_method": false}, "notes_on_the_results": {"notes": ["HSE06 can hold up moments and open a false gap in a compound of a 4d or 5d metal that is really a metal, as many ruthenates and molybdates are.", "HSE06 with spin–orbit coupling isn't set up here for magnets. The change that the coupling makes in r²SCAN would leave a gap of 1.62 eV, but what it does to this partly filled shell there needn't hold in HSE06.", "The remaining notes are on the crystal's structure and ground state.", "Spin–orbit coupling takes the ground state's largest spin moment from 0.46 to 0.14 μB.", "The two runs' gaps are 0.36 eV with the coupling and 0.31 eV without it. The gap with the coupling is given as it stands, so its difference from the ground state's own gap includes the change of PAW data. With the coupling, single spins ended up to 73° from their starting order and axis, so its changes include that.", "With spin–orbit coupling, Ir's spin density can point many ways within each atom, and r²SCAN has no unique form for that. The run with it takes the locally collinear form, which follows the spin's direction at each point. The gap and Ir's spin can depend strongly on that choice, and on the code. The projected form, which is the DFT code's default and takes only the spin along one axis, tends to give narrower gaps, and the multicollinear form wider ones. None is known to be the most accurate."]}, "run_times": {"this_property": ["HSE06 single point with band energies, 2 runs (44 atoms, 16 k-points, bands at 5 k-points, spin-polarised): 3.0 min each on 32 vCPUs (AMD EPYC)."]}}